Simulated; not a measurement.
{"formula": "YAu3In", "space_group": "Pmmn", "property": "Mössbauer parameters", "of": {"nucleus": "197Au"}, "method": {"name": "r²SCAN", "program": "dft", "known_error": "Those of linear gold(I) were 11 to 38% too small, and those of square-planar gold(III) up to 1.9 mm/s off, most of all where the measured one is near zero."}, "notes": ["Spin–orbit coupling is left out, which can move the gradients at and beside Au and In. In our tests it moved some heavy elements' by next to nothing, and Bi's in Bi₂Se₃ by over half.", "Where the asymmetry is near 1, the signs and Vzz's axis say little.", "The line was fitted to shifts from −1.47 to +2.45 mm/s, so one outside that range may be further off."], "values": {"sites": {"Au1": {"isomer_shift_mm_per_s": null, "quadrupole_splitting_mm_per_s": 1.2, "Vzz_1e21_V_per_m2": 10.2, "asymmetry": 0.81, "Vzz_axis": "along a"}, "Au2": {"isomer_shift_mm_per_s": null, "quadrupole_splitting_mm_per_s": -1.27, "Vzz_1e21_V_per_m2": -10.9, "asymmetry": 0.79, "Vzz_axis": "towards a neighbouring Au"}}}, "structure": {"origin_choice": 2, "cell": {"a": 4.776, "b": 6.461, "c": 6.826}, "sites": [["Y", "2a", 0.25, 0.25, 0.1928], ["Au", "2b", 0.25, 0.75, 0.0582], ["Au", "4e", 0.25, 0.0387, 0.746], ["In", "2b", 0.25, 0.75, 0.4492]], "relaxed_in": "r²SCAN", "starting_structure": "a calculated one from the Alexandria database"}, "ground_state": {"method": "r²SCAN", "program": "dft", "energy_above_hull_meV_per_atom": 73, "magnetic_order": "none"}, "notes_on_the_results": {"notes": ["The parameters are for atoms at rest. Velocities are for the γ ray of 77.3 keV. The splitting has the sign of eQVzz, for the ground level's tabulated quadrupole moment Q of +547 mb (Stone, IAEA, INDC(NDS)-0833, 2021). A site's number counts its element's sites in the structure's order.", "At Au1 the isomer shift comes out as +3.38 mm/s.", "At Au2 the isomer shift comes out as +3.32 mm/s.", "By Löwdin's projections in the DFT code, Au1's d orbitals hold 9.65 electrons, and dxy + dx²−y² − (dxz + dyz)/2 − dz² is −0.01, with z along the axis of Vzz; Au2's d orbitals hold 9.66 electrons, and dxy + dx²−y² − (dxz + dyz)/2 − dz² is +0.01, with z along the axis of Vzz. These counts move charge from anions to cations, so they compare only between sites with like neighbours, and to about 0.03 electron. A positive imbalance makes Vzz more positive, but uneven p orbitals, which aren't counted, often outweigh it.", "The isomer shift is against a source in Pt, from the density at the nucleus by a straight line that is fitted to the measured shifts of 12 sites. It misses those by nearly a fifth of their range, so the shift isn't given as a value."]}, "run_times": {"this_property": ["r²SCAN single point with electric field gradients (10 atoms, 1,872 k-points): 2.3 min on 16 vCPUs (Intel Xeon).", "r²SCAN single point with electric field gradients on a coarser k-mesh as a check (10 atoms, 882 k-points): 98 s on 4 vCPUs (Intel Xeon).", "r²SCAN single point (10 atoms, 432 k-points): 31 s on 4 vCPUs (AMD EPYC).", "Together these used 46 vCPU-minutes."]}}